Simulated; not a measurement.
{"formula": "YbIn3", "space_group": "Pm-3m", "property": "relaxed structure and ground state", "method": {"name": "r²SCAN+D4", "program": "dft", "in_general": "The crystal is relaxed with density functional theory in a plane-wave PAW code, using r²SCAN+D4, with spin. That is r²SCAN, a meta-GGA functional, with the D4 correction for dispersion forces. DFT starts from a learned potential's guess (PET-MAD or PET-OMat) where that lies near the starting structure, and from the starting structure too where the guess goes far. A few collinear magnetic orders are tried wherever a moment survives, and the relaxation keeps the starting symmetry unless such an order lowers it. All this is at 0 K, for perfectly ordered crystals, without zero-point energy, spin–orbit coupling or a Hubbard U. D4 adds an attraction between pairs of atoms, whose strength goes by their elements, their numbers of neighbours and their estimated charges, and a term for triples. For many elements the pairs' strength can change abruptly with the number of neighbours, which put steps of up to 40 meV per atom in the energies of their measured crystals as we scaled the cells. Such steps turned up with Be, Na, Mg, K, Ca, Cr, Mn, Fe, Co, Ni, Rb, Sr, Tc, Ru, Pd, In, Sn, Cs, Ba, Eu, Re, Os, Tl and Pb, though seldom with some of them. Smaller ones, of up to about 7 meV per atom, also turned up with some of the other elements, most often Mo and W.", "caveats": ["r²SCAN binds trivalent Yb too weakly, by about 0.6 eV for each Yb atom beyond its usual error, and divalent YbCl₂ by 0.4, in our tests against measurement. It also puts Yb's filled 4f levels too high, which narrows the gap of a compound of divalent Yb or closes it."]}, "notes": ["r²SCAN binds trivalent Yb too weakly, by about 0.6 eV for each Yb atom beyond its usual error, and divalent YbCl₂ by 0.4, in our tests against measurement. It also puts Yb's filled 4f levels too high, which narrows the gap of a compound of divalent Yb or closes it.", "The dispersion term of r²SCAN+D4 can change abruptly with an atom's number of neighbours. As we scaled measured crystals' cells, this put steps of up to 8 meV per atom in the energies of some with In. We didn't check this crystal or its elements' references for such a step. One could make its cell and energy wrong."], "values": {"volume_Å3_per_atom": 24.09, "density_g_per_cm3": 8.92, "formation_energy_eV_per_atom": -0.497, "band_gap_eV": 0.0, "magnetic_order": "none"}, "structure": {"cell": {"a": 4.585}, "sites": [["Yb", "1a", 0, 0, 0], ["In", "3c", 0, 0.5, 0.5]], "relaxed_in": "r²SCAN+D4", "starting_structure": "a measured one from the Crystallography Open Database", "before_relaxation": {"space_group": "Pm-3m", "cell": {"a": 4.611}, "sites": [["Yb", "1a", 0, 0, 0], ["In", "3c", 0, 0.5, 0.5]]}}, "measured": ["Measured at an unlisted temperature: a = 4.611 Å (Buschow et al., Journal of Chemical Physics 50, 137, 1969; COD 1537967). The relaxed volume is 1.7% smaller."], "notes_on_the_results": {"notes": ["Relaxed YbIn₃: space group Pm-3m, 4 atoms in the primitive cell, 24.09 Å³ per atom, 8.92 g/cm³", "Neighbours: Yb has 12 In at 3.24 Å [cuboctahedron]. In has 4 Yb at 3.24 Å and 8 In at 3.24 Å [cuboctahedron].", "Formation energy: −0.497 eV per atom, from fcc Yb (space group Fm-3m) and fcc In (space group Fm-3m, not its usual form).", "Magnetism: no moments. No lower state came from starting with parallel or opposed spins.", "Band gap (r²SCAN+D4): none, so it is a metal. The density of states at the Fermi level, averaged over about 0.1 eV, is 0.39 per eV per atom."]}, "run_times": {"this_calculation": ["r²SCAN+D4 single point, 8 runs: from 3 s (4 atoms, 500 k-points, light settings) to 43 s (8 atoms, 250 k-points, spin-polarised, light settings) on 4 vCPUs, summing to 2.1 min.", "r²SCAN+D4 relaxation, 2 runs (4 atoms): 12 s (500 k-points, 5 steps) and 21 s (2,000 k-points, 4 steps) on 4 vCPUs (AMD EPYC).", "r²SCAN+D4 single point with band energies (4 atoms, 500 k-points, bands at 91 k-points): 5 s on 4 vCPUs (AMD EPYC).", "Together these used 11 vCPU-minutes."]}}